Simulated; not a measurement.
{"material": "amorphous Si₈₁H₁₉ at 2.246 g/cm³", "nominal_atomic_percent": {"H": 19.0, "Si": 81.0}, "how_its_cells_were_made": "Learned potentials (NEPs) cooled 6 melts of about 116 atoms (starting temperature 1900 to 2200 K) at 4.2 to 19 K/ps, at the stated density. Of several coolings of each, the amorphous one of lowest energy was annealed by the learned potential PET-MAD. The amorphous ones were 4 from NEP89 and 2 from the NEP fitted to PBEsol. VASP, in r²SCAN+rVV10 without spin, then relaxed each glass's atoms at 0 K. Springs hindered gas molecules from forming while it was hot. The density is an input. So fast a quench leaves far more dangling bonds than a real film has, and the composition may really crystallise or unmix.", "cells": 6, "density": {"method": "It's an input.", "g_per_cm3": 2.25}, "pressure": {"method": "The static pressure at that density, in r²SCAN+rVV10 by our DFT code.", "known_error": "It was within 1.5 GPa of VASP's in 19 films. It depends on the quench, and isn't a prediction of a deposited film's stress.", "gpa": 3.5}, "thermal_conductivity": {"method": "Calculated by the harmonic theory of Allen and Feldman, in r²SCAN+rVV10 without spin, by our plane-wave PAW DFT code. That relaxed each cell's atoms again at its volume, to 0.003 eV/Å, and found its force constants by perturbation theory, at 500 eV and the k-point (¼, ¼, ¼). They were interpolated to 4×4×4 wavevectors, with the long-ranged forces of the Born charges. Those forces are left out in cells 1, 2, 3, 4 and 6, where the filled and empty levels at that k-point, which may be a defect's, lie within 0.5 eV, and the levels there are smeared by 0.05 eV. A mode's diffusivity sums its couplings to the others by the heat flux, and we gave that sum's delta function a Gaussian's standard deviation of 1.1 to 1.2 meV, which is four spacings of the lower half of the modes. The modes have Bose–Einstein statistics, and the structure is frozen at every temperature. Anharmonicity, the long free paths of sound waves, any electrons' heat and a film's interfaces are left out.", "known_error": "It failed its check, and can read far too low. For 17 films of silicon nitride, silicon and carbon at room temperature, it gave a median 0.7 of the measured value, and 0.4 to 1.0 for eight in ten. It told them apart no better than one constant does. Hydrogenated silicon came out at a third of the measured value, and a bulk diamond-like carbon at under a tenth. Three carbon films read 0.8 to 1.5 at room temperature, and 0.4 to 0.9 at 100 K.", "numerical_tests": "In tests on ten networks' cells, more k-points moved the value at 300 K by 1% or less, and the Born charges' forces by up to 3%. Twice the atoms raised silicon's by 11%. VASP's force constants, with our own sum, agreed within about 1% in one cell.", "cautions": ["Some of these results are doubtful; see the notes after them."], "at_300_k_w_per_m_k": 0.617, "its_standard_error_over_the_cells": 0.007, "by_cell_at_300_k_w_per_m_k": {"1": 0.629, "2": 0.609, "3": 0.647, "4": 0.606, "5": 0.611, "6": 0.599}, "thermal_diffusivity_at_300_k_mm2_per_s": 0.352, "by_temperature_w_per_m_k": {"100 K": 0.376, "150 K": 0.486, "200 K": 0.551, "250 K": 0.591, "300 K": 0.617, "400 K": 0.646, "500 K": 0.661, "600 K": 0.669}, "notes_on_the_results": {"cautions": ["In cells 1, 2, 3, 4 and 5, halving or doubling the Gaussian changes the value at 100 K by 11 to 14%."]}}, "minimum_thermal_conductivity": {"method": "Cahill and Pohl's formula, for comparison, with the speeds of sound from Voigt's averages of VASP's r²SCAN+rVV10 elastic constants. For those a learned potential proposed how the ions follow a strain.", "known_error": "For 17 films, the value at 300 K was a median 0.75 of the measured one, and 0.55 to 1.5 for eight in ten. It told them apart no better than one constant does.", "longitudinal_and_transverse_speeds_km_per_s": [7.26, 4.1], "at_300_k_w_per_m_k": 1.1, "at_high_temperature_w_per_m_k": 1.3}, "thermodynamics": {"method": "Our harmonic sums over the same r²SCAN+rVV10 modes of our DFT code, at constant volume.", "known_error": "They weren't checked against measurements. They leave out anharmonicity, expansion, the glass transition and the configurational entropy.", "heat_capacity_j_per_g_k": {"100 K": 0.306, "150 K": 0.475, "200 K": 0.61, "250 K": 0.71, "300 K": 0.781, "400 K": 0.87, "500 K": 0.922, "600 K": 0.957}, "vibrational_entropy_at_300_k_j_per_k_and_mole_of_atoms": 18.0, "zero_point_energy_mev_per_atom": 87.2}, "vibrations": {"method": "Our sums over the same harmonic r²SCAN+rVV10 modes and Allen–Feldman diffusivities of our DFT code, with the cells pooled. A participation ratio is 1 where all atoms share a mode's energy equally.", "known_error": "They weren't checked against measurements. In four cells of various glasses, VASP's wavenumbers agreed within about 5 cm⁻¹ (root mean square). So small a cell describes the lowest band poorly, and overstates a localised mode's participation ratio.", "columns": ["per cent of the modes", "their mean diffusivity in mm²/s", "per cent of the conductivity at 300 K", "their mean participation ratio at Γ", "per cent of the infrared intensity at Γ, by the Born charges of cell 5"], "by_wavenumber_per_cm": {"0 to 100": [5.2, 1.063, 21.6, 0.43, 0.3], "100 to 200": [23.6, 0.483, 43.4, 0.47, 2.6], "200 to 300": [8.8, 0.446, 13.8, 0.35, 1.8], "300 to 400": [12.5, 0.286, 11.3, 0.39, 3.1], "400 to 500": [21.3, 0.134, 7.8, 0.34, 4.1], "500 to 600": [13.5, 0.054, 1.7, 0.17, 9.5], "600 to 700": [6.4, 0.035, 0.4, 0.04, 31.3], "700 to 800": [1.4, 0.01, 0.0, 0.03, 2.2], "800 to 900": [0.7, 0.0, 0.0, 0.02, 3.9], "900 to 1000": [0.2, 0.0, 0.0, 0.01, 1.4], "1000 to 1100": [0.1, 0.0, 0.0, 0.01, 0.0], "1500 to 1600": [0.1, 0.003, 0.0, 0.01, 0.0], "1600 to 1700": [0.1, 0.004, 0.0, 0.01, 14.5], "1900 to 2000": [0.1, 0.0, 0.0, 0.01, 0.0], "2000 to 2100": [1.2, 0.005, 0.0, 0.01, 5.9], "2100 to 2200": [3.9, 0.002, 0.0, 0.01, 16.6], "2200 to 2300": [0.8, 0.002, 0.0, 0.01, 2.6]}}, "run_times": ["r²SCAN+rVV10 relaxation, perturbation theory and Allen–Feldman sums in our DFT code, 5 runs (115 to 116 atoms): 1,464 to 1,760 s each on 16 vCPUs (AMD EPYC).", "r²SCAN+rVV10 relaxation, perturbation theory with a field and Allen–Feldman sums in our DFT code (116 atoms): 1,613 s on 16 vCPUs (AMD EPYC)."]}